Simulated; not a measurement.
{"formula": "Ni8ZnGe2", "space_group": "Immm", "property": "optical response and colour of a metal", "method": {"name": "r²SCAN", "program": "dft", "known_error": "In our tests on 21 metals, its reflectance near 633 nm missed the measured one by 4 percentage points in the median, but by 19 to 28 in copper, TiN and AuAl₂, and in an earlier test by 38 in VN."}, "notes": ["The spectrum is that of independent particles, without local fields or spin–orbit coupling. The free electrons' damping isn't calculated, but taken as 0.1 eV. The transitions between bands are smeared by 0.1 eV, and their lifetimes, which would smooth peaks and dips, are left out.", "A reflectance is a flat surface's at normal incidence, and the colour is that of its mirror reflection in daylight. They and ε are means over polarisations. The film is free-standing and has that mean ε, and the sunlight is AM1.5G. The sphere is far smaller than the wavelength, and a value for a range is a mean over photon energy.", "The lowest plasmon is taken as the first energy at which ε₁ rises through zero with an ε₂ under 2, or under 5 if that zero is sharp. The strongest peak of energy loss can lie far higher. Over 8 eV ε₁ often grazes zero, so the plasmon can be many eV wide, and another zero could have counted. Its energy hasn't been tested against measurement."], "structure": {"cell": {"a": 3.706, "b": 6.354, "c": 10.757}, "sites": [["Ni", "4g", 0, 0.2903, 0], ["Ni", "4i", 0, 0, 0.152], ["Ni", "8l", 0, 0.2288, 0.3384], ["Zn", "2b", 0, 0.5, 0.5], ["Ge", "4j", 0.5, 0, 0.3163]], "relaxed_in": "r²SCAN", "starting_structure": "a calculated one from the Alexandria database"}, "values": {"unscreened_plasma_energy_of_free_electrons_eV": 3.6, "least_unscreened_plasma_energy_over_polarisations_eV": 3.06, "polarisation_of_plasmon_and_onset": "along b", "lowest_plasmon_eV": 16.74, "interband_onset_eV": null, "reflectance_percent": {"450 nm": 50, "550 nm": 61, "633 nm": 66, "650 nm": 67}, "permittivity_at_633_nm": {"ε1": -11, "ε2": 17}, "interband_ε2": {"0.5 eV": 88, "0.75 eV": 62, "1 eV": 56, "1.25 eV": 42, "1.5 eV": 31, "2 eV": 16, "3 eV": 8.9, "5 eV": 7.0}, "plasmonic_quality_−ε1/ε2_at_633_nm": 0.63, "colour_CIELAB": {"L*": 82, "a*": 0, "b*": 10, "C*": 10}, "sunlight_absorbed_by_an_opaque_piece_percent": 35, "daylight_through_a_10_nm_film_percent": 29, "width_of_hyperbolic_range_eV": 0.0, "absorption_of_a_small_sphere_in_water_um2_per_um3": {"400 to 700 nm": 22, "700 to 1350 nm": 3.8}, "mean_interband_ε2_from_800_to_2500_nm": 53}, "ground_state": {"method": "r²SCAN", "program": "dft", "energy_above_hull_meV_per_atom": 65, "magnetic_order": "none"}, "notes_on_the_results": {"notes": ["The free electrons' plasma energy is 3.60 eV (3.6 along a, 4.1 along b and 3.1 along c). The plasmon is given for light polarised along b, where the crystal conducts best. That polarisation's ε₁ first rises through zero at 4.03 eV, but with an ε₂ of 7.3 that is too damped to count as a plasmon. The lowest zero that is sharp, or has little loss, is the plasmon at 16.74 eV.", "For light polarised along b, the ε₂ of the transitions between bands is already over 1 at 0.3 eV, the lowest energy that is looked at, so no onset is given. A clear window, in which it stays under 1 just above the plasmon, is looked for only where the plasmon lies under 5 eV.", "At 633 nm, depending on the polarisation, it reflects 65% along a, 66% along b and 67% along c, a contrast of 3 points by the unrounded values.", "The absorption of a small sphere of it in water has no strong, clear peak between 0.5 and 5 eV, but rises to 54 μm² per μm³ by 5 eV. The sphere's plasmon needs ε₁ near −3.5 and a small ε₂.", "From 3.67 eV to 4.70 eV, ε₁ is negative for one polarisation and positive for another, and that is the widest of several such stretches. But to count as hyperbolic it has to be larger in size than ε₂ in both, and no such range is 0.05 eV wide. Within that stretch it comes nearest at 4.23 eV, where ε is −0.73 + 7.8i along a, 0.20 + 7.3i along b and 0.82 + 8.3i along c."]}, "run_times": {"this_property": ["r²SCAN single point with independent-particle optics (11 atoms, 480 k-points, 240-point k-mesh for the optics, 176 bands, k·p interpolation between the k-points): 4.7 min on 4 vCPUs (Intel Xeon)."]}}